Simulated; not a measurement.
{"formula": "ZnV2O6", "space_group": "C2/m", "property": "lattice thermal conductivity", "of": {"temperature_K": 300}, "method": {"name": "the phonons' Boltzmann equation with three-phonon, four-phonon and isotope scattering, and wave-like tunnelling between branches, on forces from r²SCAN", "program": "The DFT code, phono3py 4.13 and FourPhonon 1.3, with our own scripts for the force constants", "known_error": "In our tests near 300 K, some in PBEsol, crystals that were too anharmonic for this method or had imaginary modes came out at 0.3 to 4 times the measured value."}, "notes": ["An element's sites are numbered in the order in which the structure lists them.", "Wavevectors q are in the reciprocal axes of the conventional cell.", "The remaining notes are on the crystal's structure and ground state.", "A measured crystal that otherwise matches it is reported with a distortion to a lower symmetry, which the calculated one lacks.", "In our tests on thirteen oxides of pentavalent V, the gap in r²SCAN was from 13% narrower than the measured one to 30% wider, and more often wider."], "caution": "Some of these results are doubtful; see the notes after them.", "structure": {"cell": {"a": 9.264, "b": 3.478, "c": 6.633, "beta": 110.33}, "sites": [["Zn", "2a", 0, 0, 0], ["V", "4i", 0.1959, 0, 0.6607], ["O", "4i", 0.0379, 0, 0.7276], ["O", "4i", 0.3058, 0, 0.4324], ["O", "4i", 0.3458, 0, 0.8887]], "relaxed_in": "r²SCAN", "starting_structure": "a calculated one from the Alexandria database"}, "values": {"conductivity_W_per_m_K": null}, "ground_state": {"method": "r²SCAN", "program": "dft", "energy_above_hull_meV_per_atom": 5, "magnetic_order": "none"}, "notes_on_the_results": {"notes": ["The conductivity isn't settled, since at 300 K the calculated widths of its phonons are on average 8.5% of their frequencies, and we trust this perturbation theory only up to 8%. The fitted force constants give no imaginary phonon.", "The solution itself came to 2.45 W/(m K), as a mean over directions. That and the figures below may be far off, and count as no values. In our tests, crystals that were too anharmonic mostly came out at 0.4 to 0.9 times their measured conductivities, but CuI at 4 times. The force constants were fitted to the forces in 158 randomly displaced supercells, with Born charges found by perturbation theory with r²SCAN.", "By direction, the solution came to 1.90 W/(m K) along a, 3.84 along b and 1.81 along c, and its principal values are 1.43, 2.06 and 3.84. The lowest lies 31° from the normal to a and b.", "The heat capacity is 2.72 MJ/(m³ K). In displacements as large as classical thermal motion's, the cubic forces are 15% of the harmonic ones. The strongest bonds set that figure, which says little of a loosely held atom. Over all the modes, most of which carry little heat, the phonons' widths are on average 8.5% of their frequencies. Four-phonon collisions make 18% of the scattering of those that carry the heat.", "Half of the heat is carried by phonons below 223 cm⁻¹, and nine tenths below 674, in a spectrum that reaches 983. Half is carried by free paths of over 1.8 nm, in modes that hold 4.3% of the heat capacity. Half is carried by phonons that are faster than 3.0 km/s, and half by those that live longer than 0.45 ps. These medians follow whichever modes still carry the heat, so more scattering can raise them. Those figures are of the mean over directions. In the worst one, half of the heat is carried by modes that hold 1.6% of the heat capacity, and the carriers' velocities have a median component that way of 1.8 km/s, and their lifetimes a median of 0.54 ps. In the best, those are 3.8%, 3.1 km/s and 0.40 ps.", "By frequency, in steps of 100 cm⁻¹ from zero, the shares of the heat are 36, 12, 7, 11, 12, 5, 8 and 4%, with 4% above 800. By branch, counted from the lowest at each wavevector, the first 6 carry 13, 15, 9, 5, 2 and 2%, and the other 21 together 55%.", "These are the 8 modes with the largest shares of the heat on this mesh of 1,050 wavevectors, each with its number of equivalent wavevectors, its frequency, speed and lifetime, and their joint share: branch 2 at q = (0, 1/15, 0), ×2, 23 cm⁻¹, 3.6 km/s, 34 ps, 3.0%; branch 3 at q = (0, 0, 1/7), ×2, 41 cm⁻¹, 6.0 km/s, 6.5 ps, 1.9%; branch 3 at q = (1/5, 0, 0), ×2, 39 cm⁻¹, 5.1 km/s, 7.8 ps, 1.7%; branch 2 at q = (0, 2/15, 0), ×2, 47 cm⁻¹, 3.9 km/s, 20 ps, 1.7%; branch 1 at q = (1/5, 0, −1/7), ×2, 30 cm⁻¹, 3.5 km/s, 16 ps, 1.6%; branch 2 at q = (1/5, 1/15, 0), ×4, 32 cm⁻¹, 3.0 km/s, 13 ps, 1.5%; branch 1 at q = (1/5, 0, 0), ×2, 15 cm⁻¹, 3.0 km/s, 20 ps, 1.5%; branch 3 at q = (1/5, 0, −1/7), ×2, 56 cm⁻¹, 6.3 km/s, 4.0 ps, 1.3%. The modes nearest Γ also stand for the longer waves that the mesh misses, so their shares, and those of the lowest frequencies, depend on the mesh. The four-phonon rates are sampled at random, so the lifetime and share of a mode that is scattered mostly that way can be far off.", "It would be 23% higher without four-phonon scattering, the same with one isotope of each element, and 2% lower by relaxation times, which treat every collision as resisting the flow. Tunnelling between modes gives 23% of it, or 0.57 W/(m K), which is left out of the shares of the heat above. Our own correction for the longest sound waves, which phono3py's mesh samples poorly, gives 6% of the conductivity. In grains of 100 nm, whose walls scatter every phonon, it is 2.27 W/(m K), or 93% as much. That includes 0.57 W/(m K) of tunnelling, which was calculated again with the walls' scattering added to the modes' widths. Of the heat in those grains, tunnelling aside, half is carried below 278 cm⁻¹ and nine tenths below 685, and the lowest three branches carry 31%. With tunnelling, the conductivity within such a grain is 1.70 W/(m K) along a, 3.62 along b and 1.67 along c. Tunnelling isn't calculated again for the mean values without four-phonon scattering and with one isotope of each element, but is held at 0.57 W/(m K).", "By the fitted force constants, the lowest optical mode at Γ is 73 cm⁻¹, moving the atoms mostly along b, with 75% of its kinetic energy on Zn, 15% on V and 10% on O; and the lowest mode of the waves that double the cell, at q = (0, 0, 1/2), is 29 cm⁻¹, with 37% of its kinetic energy on V, 33% on O (15% on O1 and 14% on O3) and 30% on Zn. Under 40 cm⁻¹ the fit can be off by tens of cm⁻¹, and can hide a weak instability. A mode can be low because its atoms are heavy, so these shares needn't show which atom is held most loosely.", "At 300 K its phonons are strongly damped. Heat then also shifts their frequencies, which is left out, and can change the value by a third or more.", "A separate calculation of its harmonic spectrum, by frozen waves, found no imaginary mode at its own wavevectors."]}, "run_times": {"this_property": ["Drawing of randomly displaced supercells: 1 s on 4 vCPUs (AMD EPYC).", "r²SCAN single point, 162 runs: from 8 s (27 atoms, 2×2×2 k-mesh) to 27 s (45 atoms, 12 k-points) on 4 vCPUs (AMD EPYC), summing to 41 min.", "r²SCAN DFPT permittivity and Born charges with their ground state (9 atoms, 144 k-points, further k-points of its own for the field's response): 10 s on 16 vCPUs (AMD EPYC).", "phono3py and FourPhonon, phonon Boltzmann transport with three-phonon scattering and randomly sampled four-phonon processes, after a fit of force constants to given forces (9 atoms, 1,050 three-phonon q-points): 6.8 min on 16 vCPUs (AMD EPYC).", "Together these used 4.6 vCPU-hours."]}}